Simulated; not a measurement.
{"series": "Exchange of hydroxide, oxide or water for L, with a charge of 0, to give Ru(IV) with 1 × L, at a net charge of +2", "what_changes": "the ligand L", "about": "These values are gathered from the members' own records, and the series may have further members that aren't given here. A pair of members is compared in the methods that have both. The methods disagree on it if two put it in opposite orders, each by more than any stated margin, and it's otherwise too close to tell if one is within that margin. Signs are counted likewise. A percentage is null where the mean size is within the margin. Agreement between methods doesn't show that they're right.", "quantities": [{"quantity": "log₁₀ K of exchange, with 12 outer waters", "methods_and_checks": ["Single points in def2-TZVPD and SMD water, with any CCSD(T) in a local approximation (DLPNO) and near its basis limit, on B3LYP-D4's structures and vibrations of the lowest forms that a learned potential proposed, at 25 °C. Any CCSD(T) has ωB97M-V's outer waters. All methods share their arrangements, which scatter by about 6 kJ/mol a solute, so small differences between members may be chance. We found too few measured constants of this sort to check it. As a rough guide, this is the check of our binding constants. Against 553 binding constants that were measured, or follow from measured constants, ωB97M-V's values with 12 outer waters were 2.5 powers of ten off on average (50% of their mean size), with a mean error of +1.8."], "members": [{"member": "ammonia, as NH₃", "note": "[RuO(H₂O)₅]²⁺ + NH₃ ⇌ [RuO(NH₃)(H₂O)₄]²⁺ + H₂O.", "ωB97M-V": 9.0, "PBE0-D3(BJ)": 9.2, "r²SCAN-D4": 8.8}, {"member": "fluoride, as HF", "note": "[RuO(H₂O)₅]²⁺ + HF ⇌ [RuF(OH)(H₂O)₄]²⁺ + H₂O.", "ωB97M-V": -1.2, "PBE0-D3(BJ)": -1.3, "r²SCAN-D4": 0.1}, {"member": "peroxide, as H₂O₂", "note": "[RuO(H₂O)₅]²⁺ + H₂O₂ ⇌ [Ru(HO₂)(OH)(H₂O)₄]²⁺ + H₂O.", "ωB97M-V": 3.3, "PBE0-D3(BJ)": 6.4, "r²SCAN-D4": 9.2}], "agreement": {"margin": 0.5, "all methods": {"on_each_member's_sign": {"agree": 2, "disagree": 0, "too_close_to_tell": 1}, "on_each_pair's_order": {"agree": 2, "disagree": 0, "too_close_to_tell": 1}}, "PBE0-D3(BJ) against ωB97M-V": {"on_each_member's_sign": {"agree": 3, "disagree": 0}, "on_each_pair's_order": {"agree": 3, "disagree": 0}, "mean_difference": 1.07, "mean_absolute_difference_as_percent_of_the_mean_size": 25.2, "mean_absolute_difference_in_changes_between_members_as_percent_of_their_mean_size": 31.4}, "r²SCAN-D4 against ωB97M-V": {"on_each_member's_sign": {"agree": 2, "disagree": 0, "too_close_to_tell": 1}, "on_each_pair's_order": {"agree": 2, "disagree": 0, "too_close_to_tell": 1}, "mean_difference": 2.33, "mean_absolute_difference_as_percent_of_the_mean_size": 54.8, "mean_absolute_difference_in_changes_between_members_as_percent_of_their_mean_size": 59.8}}}, {"quantity": "log₁₀ K of exchange, with no outer waters", "methods_and_checks": ["Single points in def2-TZVPD and SMD water, with any CCSD(T) in a local approximation (DLPNO) and near its basis limit, on B3LYP-D4's structures and vibrations of the lowest forms that a learned potential proposed, at 25 °C. Each species' form was chosen by ωB97M-V, allowing for outer waters, and so needn't be its lowest without them, or in another method. We found too few measured constants of this sort to check it. As a rough guide, this is the check of our binding constants. Against 553 binding constants that were measured, or follow from measured constants, ωB97M-V's values with no outer waters were 9.3 powers of ten off on average (185% of their mean size), with a mean error of +9.3."], "members": [{"member": "ammonia, as NH₃", "note": "[RuO(H₂O)₅]²⁺ + NH₃ ⇌ [RuO(NH₃)(H₂O)₄]²⁺ + H₂O.", "ωB97M-V": 12.3, "PBE0-D3(BJ)": 13.5, "r²SCAN-D4": 12.8, "LC-ωPBE-D3(BJ)": 13.4}, {"member": "fluoride, as HF", "note": "[RuO(H₂O)₅]²⁺ + HF ⇌ [RuF(OH)(H₂O)₄]²⁺ + H₂O.", "ωB97M-V": -2.4, "PBE0-D3(BJ)": -1.7, "r²SCAN-D4": 0.7, "LC-ωPBE-D3(BJ)": -0.9}, {"member": "peroxide, as H₂O₂", "note": "[RuO(H₂O)₅]²⁺ + H₂O₂ ⇌ [Ru(HO₂)(OH)(H₂O)₄]²⁺ + H₂O.", "ωB97M-V": 1.5, "PBE0-D3(BJ)": 4.0, "r²SCAN-D4": 7.6, "LC-ωPBE-D3(BJ)": 1.9}], "agreement": {"margin": 0.5, "all methods": {"on_each_member's_sign": {"agree": 2, "disagree": 1}, "on_each_pair's_order": {"agree": 3, "disagree": 0}}, "PBE0-D3(BJ) against ωB97M-V": {"on_each_member's_sign": {"agree": 3, "disagree": 0}, "on_each_pair's_order": {"agree": 3, "disagree": 0}, "mean_difference": 1.47, "mean_absolute_difference_as_percent_of_the_mean_size": 27.2, "mean_absolute_difference_in_changes_between_members_as_percent_of_their_mean_size": 12.2}, "r²SCAN-D4 against ωB97M-V": {"on_each_member's_sign": {"agree": 2, "disagree": 1}, "on_each_pair's_order": {"agree": 3, "disagree": 0}, "mean_difference": 3.23, "mean_absolute_difference_as_percent_of_the_mean_size": 59.9, "mean_absolute_difference_in_changes_between_members_as_percent_of_their_mean_size": 38.1}, "LC-ωPBE-D3(BJ) against ωB97M-V": {"on_each_member's_sign": {"agree": 3, "disagree": 0}, "on_each_pair's_order": {"agree": 3, "disagree": 0}, "mean_difference": 1.0, "mean_absolute_difference_as_percent_of_the_mean_size": 18.5, "mean_absolute_difference_in_changes_between_members_as_percent_of_their_mean_size": 7.5}}}, {"quantity": "the product's shortest bond from the centre to that ligand, in Å", "methods_and_checks": ["B3LYP-D4 in C-PCM water, with no outer waters. Each species' form was chosen by ωB97M-V, allowing for outer waters, and so needn't be its lowest without them, or in another method."], "members": [{"member": "ammonia, as NH₃", "note": "In [RuO(NH₃)(H₂O)₄]²⁺.", "B3LYP-D4": 2.075}, {"member": "fluoride, as HF", "note": "In [RuF(OH)(H₂O)₄]²⁺.", "B3LYP-D4": 1.903}, {"member": "peroxide, as H₂O₂", "note": "In [Ru(HO₂)(OH)(H₂O)₄]²⁺.", "B3LYP-D4": 1.889}]}]}